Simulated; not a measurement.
{"reaction": "Ag(dmap) → Ag + dmap", "what": "Loss of dmap from (1-dimethylamino-2-propoxo)silver as a radical, in the gas", "ligands": {"dmap": "1-dimethylamino-2-propoxo"}, "about": "Each species is calculated as one uncharged molecule in vacuum, in its lowest form found, whatever its form in a real solid, liquid or vapour. Molecules are chosen to fill series, and some have never been made.", "series": ["Loss of dmap from M(dmap) as a radical, in the gas", "Loss of X from AgX as a radical, in the gas"], "method": {"program": "Our DFT code, in Gaussian basis sets, with all electrons and scalar relativity (X2C).", "structures": "Shapes, conformers and spins were searched with the learned potential OrbMol-v2. The lowest few of each spin were then relaxed in PBE0-D3(BJ), which also gave the harmonic vibrations. That used x2c-TZVPPall on C and H, and the energies' basis on other atoms.", "energies": "Single points on those structures, each with a search for lower electronic states, in x2c-TZVPPall (quadruple zeta from K on) with added diffuse functions, and with no counterpoise correction. Open shells are unrestricted, and so is a singlet where that lowers it. Each species has the spin that is lowest in ωB97M-V, which is the main method. ωB97M(2) is a double hybrid. Its second-order term can fail badly for a partly filled d shell, above all in the first row.", "CCSD(T)": "On restricted Hartree–Fock orbitals, in x2c-TZVPPall, plus MP2's change on going to x2c-QZVPPall with added diffuse functions. Hf to Hg instead have cc-pwCVTZ-PP and cc-pwCVQZ-PP, with core potentials. The valence is correlated, with any shells just under it, and the rest is frozen. It isn't extrapolated to a complete basis.", "ωB97M-V in PySCF": "A repeat in a second code, PySCF, on the same structures, in def2-TZVPPD, which has core potentials beyond Kr and otherwise no relativity.", "thermal_terms": "An ideal gas at 1 bar, of rigid rotors with PBE0-D3(BJ)'s unscaled harmonic vibrations. The entropy of modes under about 100 cm⁻¹ is damped by Grimme's formula. Only one conformer counts, so entropies and free energies of floppy molecules are rough. All the methods share these terms, and the spin–orbit shift.", "charges_and_bond_orders": "Intrinsic charges and spin populations come from our DFT code's own form of intrinsic atomic orbitals, and bond orders are Wiberg–Mayer indices in similar orbitals.", "spin_orbit_coupling": "Its shift is that of self-consistent two-component PBE0, in a triple-zeta basis with spin–orbit core potentials on heavy atoms. A light degenerate radical has its first-order lowering instead, and a free F, Cl or Br atom has its hydride's shift plus that lowering (an atom's from our DFT code's built-in PBE atom)."}, "check_against_measurements": "This reaction counts as unchecked, as the check had too few cases like it. On 30 measured transition metals' bond enthalpies (nearly all to F, Cl or methyl, and none of them to Zr or Hf), ωB97M-V is off by a mean of 18 kJ/mol (4.8%), and passes the marks that were set beforehand.", "check_of_the_search": "Of 139 random reactions that were searched again, with 2.5 times the effort and other random starts, 0 of 263 species and 2 of 32 saddles came out over 4 kJ/mol lower. The largest fall in a barrier was 41 kJ/mol (13%). The reaction enthalpies moved by a mean of 0.1 kJ/mol (0.04%). That leaves out 1 whose repeat hadn't ended.", "products_less_reactants": {"enthalpy_at_298_K_kJ_per_mol": {"ωB97M-V": 225.6, "PBE0-D3(BJ)": 186.9, "r²SCAN-D4": 186.4, "ωB97M(2)": 226.6, "CCSD(T)": 234.6, "ωB97M-V in PySCF": 222.9}, "agreement": "The 6 values agree on its sign. They span 48 kJ/mol, or 21% of ωB97M-V's.", "its_parts_kJ_per_mol": {"ωB97M-V electronic energy": 229.4, "spin–orbit shift": 0.7, "PBE0-D3(BJ) zero-point energy": -7.1, "heating to 298 K": 2.6}, "PBE0-D3(BJ)_entropy_at_298_K_J_per_mol_K": 137, "ωB97M-V_Gibbs_energy_at_1_bar_kJ_per_mol": {"298 K": 185, "500 K": 156, "700 K": 128}, "D3(BJ)_dispersion's_part_of_PBE0's_value_kJ_per_mol": 12.5}, "the_broken_bond_in_PBE0-D3(BJ)": {"ligand": "dmap", "binds": "by 2 of its 2 possible donor atoms", "distances_Å": {"Ag–O": 2.098, "Ag–N": 2.427}, "sum_of_those_bonds'_orders": 0.64, "ligand's_intrinsic_charge_e": -0.64, "ligand's_Bader_charge_e": -0.56, "electronic_energy_to_part_the_unrelaxed_fragments_kJ_per_mol": 223, "their_relaxation_afterwards_kJ_per_mol": {"the rest": 0, "the ligand": -33}}, "ceilings_on_the_rate": {"method": "A rough ceiling, as no path was searched: the equilibrium constant, times the rate at which the two products would rejoin if every collision of hard spheres 5 Å across did so, and at most kT/h. A barrier to rejoining, a change of spin or the need to line up makes the real rate lower, perhaps by powers of ten. It's the forward rate alone, in the high-pressure limit, so a small molecule at a reactor's pressure can be far slower, and a surface far faster. The rates aren't checked against measurements, and an error of 10 kJ/mol changes one 8-fold at 300 °C. The methods share their entropies, whose error can be tenfold too, and isn't in the spread.", "200 °C": {"log10_of_the_rate_per_s": {"ωB97M-V": -7.9, "PBE0-D3(BJ)": -3.7, "r²SCAN-D4": -3.6, "ωB97M(2)": -8.0, "CCSD(T)": -8.9}, "spread_across_methods_in_powers_of_ten": 5.3, "in_ωB97M-V": {"set_by": "the products' parting", "ΔH_kJ_per_mol": 226, "log10_of_the_prefactor_of_exp(−ΔH/RT)_per_s": 17.0}}, "300 °C": {"log10_of_the_rate_per_s": {"ωB97M-V": -3.6, "PBE0-D3(BJ)": -0.1, "r²SCAN-D4": 0.0, "ωB97M(2)": -3.7, "CCSD(T)": -4.4}, "spread_across_methods_in_powers_of_ten": 4.4, "in_ωB97M-V": {"set_by": "the products' parting", "ΔH_kJ_per_mol": 226, "log10_of_the_prefactor_of_exp(−ΔH/RT)_per_s": 17.0}}, "400 °C": {"log10_of_the_rate_per_s": {"ωB97M-V": -0.6, "PBE0-D3(BJ)": 2.4, "r²SCAN-D4": 2.5, "ωB97M(2)": -0.6, "CCSD(T)": -1.3}, "spread_across_methods_in_powers_of_ten": 3.7, "in_ωB97M-V": {"set_by": "the products' parting", "ΔH_kJ_per_mol": 226, "log10_of_the_prefactor_of_exp(−ΔH/RT)_per_s": 17.0}}}, "species": [{"species": "Ag(dmap)", "name": "(1-dimethylamino-2-propoxo)silver", "formula": "C5H12AgNO", "spin": "singlet", "spins_tried": ["singlet", "triplet"], "starts_relaxed": {"by the learned potential": 30, "by DFT, until clearly higher": 4}, "in_PBE0-D3(BJ)": {"bonds_to_the_centre": [{"ligand": "dmap", "count": 1, "binds": "by 2 of its 2 possible donor atoms", "distances_Å": {"Ag–O": 2.098, "Ag–N": 2.427}, "sum_of_those_bonds'_orders": 0.64, "ligand's_intrinsic_charge_e": -0.64}], "angles_degrees": {"N–Ag–O": [82]}, "centre's_charge_e": {"intrinsic": 0.63, "Bader": 0.56}, "dipole_moment_D": 5.02, "highest_filled_level_eV": -5.59, "orbital_gap_eV": 3.54, "zero_point_energy_kJ_per_mol": 448.6, "entropy_at_298_K_J_per_mol_K": 420, "strongest_harmonic_infrared_bands_[cm⁻¹,km/mol]": [[1166, 74], [1358, 46], [2852, 104], [2979, 171], [3104, 59]], "atoms_Å": "Ag 0.000 0.000 0.000; O 0.224 -2.082 -0.120; C 0.742 -2.454 -1.336; C 0.333 -3.885 -1.661; C 0.284 -1.559 -2.502; N 0.611 -0.139 -2.345; C -0.140 0.671 -3.288; C 2.037 0.097 -2.509; H 1.853 -2.432 -1.326; H 0.659 -4.543 -0.855; H 0.774 -4.236 -2.600; H -0.755 -3.954 -1.732; H -0.805 -1.638 -2.563; H 0.709 -1.930 -3.449; H -1.208 0.518 -3.138; H 0.103 0.413 -4.330; H 0.088 1.727 -3.135; H 2.377 -0.198 -3.514; H 2.599 -0.478 -1.774; H 2.256 1.156 -2.367"}}, {"species": "Ag", "name": "silver atom", "formula": "Ag", "spin": "doublet", "⟨S²⟩_in_ωB97M-V": 0.75, "in_PBE0-D3(BJ)": {"centre's_intrinsic_spin_population": 1.0, "dipole_moment_D": 0.0, "highest_filled_level_eV": -5.29, "orbital_gap_eV": 2.48, "zero_point_energy_kJ_per_mol": 0.0, "entropy_at_298_K_J_per_mol_K": 173, "atoms_Å": "Ag 0.000 0.000 0.000"}}, {"species": "dmap", "name": "1-dimethylamino-2-propoxyl radical", "formula": "C5H12NO", "smiles": "C[C@H]([O])CN(C)C", "spin": "doublet", "⟨S²⟩_in_ωB97M-V": 0.758}], "run_times": ["search over shapes, conformers and spins, with the learned potential OrbMol-v2, 2 runs (19 to 20 atoms): 47 to 69 s each on 4 vCPUs (AMD EPYC).", "PBE0-D3(BJ) relaxations and vibrations, in our DFT code, 2 runs (19 to 20 atoms): 68 to 398 s each on 8 vCPUs (AMD EPYC).", "single points in four functionals, with PBE0's charges and bond orders, in our DFT code, 2 runs (19 to 20 atoms): 81 to 537 s each on 8 vCPUs (AMD EPYC).", "PBE0-D3(BJ) relaxations and vibrations, in our DFT code (1 atoms): 11 s on 4 vCPUs (AMD EPYC).", "single points in four functionals, with PBE0's charges and bond orders, in our DFT code (1 atoms): 19 s on 4 vCPUs (AMD EPYC).", "PBE0 single points without and with spin–orbit coupling, in our DFT code (20 atoms): 32 s on 8 vCPUs (AMD EPYC).", "CCSD(T) in a triple-zeta basis, and MP2 in a quadruple-zeta one, in our DFT code, 2 runs (19 to 20 atoms): 487 to 592 s each on 32 vCPUs (AMD EPYC, Intel Xeon).", "PBE0 single points without and with spin–orbit coupling, in our DFT code, 2 runs (1 to 19 atoms): 4 to 89 s each on 4 vCPUs (AMD EPYC).", "CCSD(T) in a triple-zeta basis, and MP2 in a quadruple-zeta one, in our DFT code (1 atoms): 6 s on 4 vCPUs (AMD EPYC).", "CCSD(T) in a triple-zeta basis, and MP2 in a quadruple-zeta one, in our DFT code, in which at least one calculation stopped for want of memory (19 atoms): 91 s on 16 vCPUs (AMD EPYC).", "PBE0-D3(BJ) single points of the two unrelaxed fragments, in our DFT code (19 atoms): 28 s on 4 vCPUs (AMD EPYC)."]}